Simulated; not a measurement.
{"formula": "CrRh4Al3", "space_group": "Pmmm", "property": "plasma frequency and Fermi velocity", "method": {"name": "r²SCAN", "program": "The DFT code and BoltzTraP2 26.3.1", "known_error": "In our tests on 28 metals, its plasma frequencies missed the measured ones by 13% in the median and were mostly too high, most of all in the magnets Fe and FeSn, at 1.7 and 2.6 times the measured."}, "notes": ["BoltzTraP2 interpolated the bands from 3108 irreducible k-points. The sums over the Fermi surface are at 300 K, without spin–orbit coupling. The plasma frequency is Drude's, unscreened. All electrons are taken to have one mean free path λ, which isn't calculated. Correlations that make electrons heavier are left out.", "These are the figures of the magnetic order that is given, and can change much with that order.", "The remaining notes are on the crystal's structure and ground state.", "r²SCAN puts the magnetic metals Cr, Fe and Co too low in energy beside many of their compounds, so one that has been made can seem unstable, most of all where that element is among its competing phases.", "r²SCAN can give a metal moments that are too large, or that the real one lacks, and can choose the wrong order."], "values": {"plasma_frequency_eV": 2.26, "rms_fermi_velocity_1e5_m_per_s": 2.29, "resistivity_times_mean_free_path_1e-16_ohm_m2": 24.0, "lowest_plasma_frequency_eV": 1.98, "highest_plasma_frequency_eV": 2.5, "resistivity_times_mean_free_path_along_best_axis_1e-16_ohm_m2": 20.6, "resistivity_times_mean_free_path_along_worst_axis_1e-16_ohm_m2": 28.1}, "structure": {"cell": {"a": 2.987, "b": 4.234, "c": 8.468}, "sites": [["Cr", "1a", 0, 0, 0], ["Rh", "1f", 0.5, 0.5, 0], ["Rh", "1h", 0.5, 0.5, 0.5], ["Rh", "2s", 0.5, 0, 0.2555], ["Al", "1c", 0, 0, 0.5], ["Al", "2r", 0, 0.5, 0.2478]], "relaxed_in": "r²SCAN", "starting_structure": "a calculated one from the Alexandria database"}, "ground_state": {"method": "r²SCAN", "program": "dft", "energy_above_hull_meV_per_atom": 4, "magnetic_order": "antiferromagnetic"}, "notes_on_the_results": {"notes": ["The plasma frequency is 2.50 eV along b, 2.26 along c and 1.98 along a, with a root mean square of 2.26. On their own k-mesh, these sums have 0.50 states per eV and atom at the Fermi level.", "The resistivity times λ is 20.6 × 10⁻¹⁶ Ω m² along b, 24.6 along c and 28.1 along a, with a harmonic mean of 24.0."]}, "run_times": {"this_property": ["r²SCAN single point with band energies, 18 runs (16 atoms, 420 k-points, spin-polarised): from 24 s (bands at 80 k-points) to 61 s (bands at 398 k-points) on 16 vCPUs (AMD EPYC), summing to 13 min.", "BoltzTraP2, band interpolation and Boltzmann transport, 5 runs (16 atoms, 18 bands): from 4 s (80 irreducible k-points) to 85 s (3,108 irreducible k-points) on 4 vCPUs (AMD EPYC), summing to 2.0 min.", "Together these used 3.7 vCPU-hours."]}}